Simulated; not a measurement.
{"what": "The passage of one H₂ molecule from the gas through monolayer 1H-MoS₂ with a 21.8° tilt boundary of pentagons and heptagons, with S–S bonds.", "series": ["Gases through monolayer 1H-MoS₂ with a 21.8° tilt boundary of pentagons and heptagons, with S–S bonds (the gas changes)", "H₂ through openings in monolayer 1H-MoS₂ (the opening changes)"], "method": "Plane-wave PAW DFT in VASP 6.6.1, with Gaussian smearing of 0.01 eV, and a correction of the energy for the cell's dipole. Structures, and every value that names no other method, are from r²SCAN+rVV10 on Γ alone, at its own lattice constant. Structures, paths and vibrations are on quicker settings (450 eV, coarser grids and softer datasets), and the values under energies are single points at 500 eV. At each minimum and top the next lower total moment was tried too. So was the next higher, if the free guest and the empty sheet have that much, if moments were opposed, or if the gap for turning a spin was under 1.2 eV. Where a low-lying state had two or more unpaired electrons on separate atoms, one start with those opposed was tried as well. The values of HSE06+D3(BJ), rev-vdW-DF2, RPBE+D3(0) are single points at those structures, from r²SCAN+rVV10's lowest spin state and any of another total within 0.4 eV, and not their own minima or saddles. D3 is added by the library dftd3, with no three-body term. Each value under energies includes the change that r²SCAN+rVV10 gave on a shifted 2×2 k-mesh. The periodic cell is neutral, with one guest, and the sheet free-standing, with no substrate or field. Spin is collinear, with no spin–orbit coupling. Energies are static, with no zero-point or thermal terms, except where they say so.", "search": "The learned potential PET-MAD-S 1.6 proposed the structures. It relaxed the gas from 36 random places and turns within the sheet, each at a fixed height and within 2.3 Å of the defect's middle, and from ten above it. From 3 of the lowest of those in which the gas and the sheet stayed whole, it pulled the gas out to both sides, which gave 1 whole way through. r²SCAN+rVV10 followed the lowest from end to end, by our own optimiser: each image was relaxed across the path, with a spring to its proposed place, and the saddles of any highest humps were then converged with no spring. A saddle's order was tested only in the gas's own vibrations. Minima were relaxed in r²SCAN+rVV10 with every atom free and the cell fixed. No way was tried on which the gas comes out in pieces or changes atoms with the sheet, and reactions weren't searched for, so a lower route or minimum may exist.", "lab_check": "This kind missed four of its five marks against measurements, in r²SCAN+rVV10, one of them only for want of two rates. The barriers out of bilayer silica's cage for Ar, Kr and Xe are 1% under, 11% over and 22% over those that we infer from release temperatures on Ru (Zhong et al., Adv. Funct. Mater. 29, 1806583), so their rise from Ar to Xe is 57% too steep. Ten wells on graphene are 19% deeper in all than values scaled from graphite's, and neon's twice as deep. Three wells' heights are within 4%. Of twelve measured limits on rates through perfect sheets, ten are met, and for two we have no rate. We found no measured barrier for a known vacancy, boundary or hole, so those are unchecked.", "known_errors": "The search can miss a lower path or minimum. Eight random cases were searched again, harder and from another seed: seven gave the same within 2 meV, and one a top 16% higher. In cells 1.8 times as large, three cases on graphene and h-BN had tops and wells within 7%. The other functionals are at the main one's lattice constant, so part of their spread is strain. In graphene and h-BN, RPBE gains about 0.8 eV for each Å by which the sheet's bonds lengthen in all, which can be most of a low barrier, and rev-vdW-DF2 a third of that. On the chalcogenides that turns the relaxations' noise into up to 0.01 eV, or all of helium's well. ", "definitions": "Energies count from the free, relaxed gas and the empty sheet, unless they say otherwise. The path runs from above the sheet to below it. A height is that of the gas's centre of mass over the sheet's middle plane, as that lies about the opening. A well is a minimum in which the gas is whole, and none of its atoms lies within 1.2 times their covalent radii's sum of one of the sheet's. A minimum that fails that test counts as bonded, but for a noble gas's. The energy that is simply called the well's is that of the lowest before the path's first hump, or where the faces are alike, of any deeper one after its last, whose mirror image would come first. One within the opening is any between the first and last humps, and can lie outside the sheet. The contacts are the shortest, and the tightest for the atoms' covalent radii, and needn't be whole shells. An element's widening is the mean move, away from the gas and within the sheet's plane, of its atom that is nearest to the gas and any up to 0.3 Å further. A tilt is the angle of the molecule's axis from the upward normal.", "empty_sheet": {"cell": "Mo40S80", "lattice_constant_A": 3.176, "faces_are_alike": true, "widest_straight_channel_radius_to_the_nuclei_A": 2.02, "cell_moment_muB": 0, "gap_between_the_cells_levels_at_Γ_eV": {"r²SCAN+rVV10": 0.1, "HSE06+D3(BJ)": 0.57}, "about": "The cell holds two opposed boundaries, 10.5 Å apart. Its sides were relaxed beforehand in another program (our DFT code), and scaled to this lattice constant. The second boundary has the other element's like bonds, and the gap can be its."}, "free_gas": {"bonds_A": ["H–H 0.742"], "moment_muB": 0}, "outcome": "On the way one of the gas's own bonds stretches to 2.2 Å, and then forms again.", "energies": {"top_over_the_free_gas_eV": {"r²SCAN+rVV10": 2.27, "HSE06+D3(BJ)": 2.11, "rev-vdW-DF2": 2.17, "RPBE+D3(0)": 2.2}, "well_over_the_free_gas_eV": {"r²SCAN+rVV10": -0.05, "HSE06+D3(BJ)": -0.085, "rev-vdW-DF2": -0.062, "RPBE+D3(0)": -0.074}, "top_over_the_well_eV": {"r²SCAN+rVV10": 2.32, "HSE06+D3(BJ)": 2.2, "rev-vdW-DF2": 2.23, "RPBE+D3(0)": 2.28}}, "agreement": {"top_over_the_free_gas": "The 4 functionals span 0.16 eV (7% of r²SCAN+rVV10's value), and agree on the sign.", "well_over_the_free_gas": "The 4 functionals span 0.035 eV (70% of r²SCAN+rVV10's value), and agree on the sign."}, "the_gas's_vibrations_per_cm": {"about": "Harmonic, with the sheet held still, and negative where imaginary. Those under about 100 are within the noise.", "free": [4417], "at_the_top": [682, 922, 1069, 1533, 2903], "along_the_path": 422}, "what_zero_point_energy_would_add_to_the_top_eV": 0.167, "rates": {"about": "Passages a second through one opening, from the gas at 1 bar, by harmonic transition-state theory with no tunnelling: the prefactor times exp(−top/kT). The prefactor has the ideal gas's free energy, and its vibrations and zero-point energy, free and at the top, with the sheet held still and soft or imaginary modes taken as at least 50 cm⁻¹. It counts one saddle, however many alike there are, and assumes that the opening is empty, so it's rough, by a factor of ten or more. A method whose rate would exceed that at which the gas arrives at the channel is left out.", "at_25_C": {"the_gas's_entropy_J_per_mol_K": 130, "log10_of_arrivals_per_s": 9.1, "log10_of_the_prefactor_per_s": 4.7, "log10_of_the_rate_per_s": {"r²SCAN+rVV10": -33.7, "HSE06+D3(BJ)": -31.0, "rev-vdW-DF2": -32.0, "RPBE+D3(0)": -32.5}, "spread_in_decades": 2.7}, "at_400_C": {"the_gas's_entropy_J_per_mol_K": 154, "log10_of_arrivals_per_s": 9.0, "log10_of_the_prefactor_per_s": 5.6, "log10_of_the_rate_per_s": {"r²SCAN+rVV10": -11.4, "HSE06+D3(BJ)": -10.2, "rev-vdW-DF2": -10.6, "RPBE+D3(0)": -10.9}, "spread_in_decades": 1.2}}, "well_before_the_top": {"height_A": 4.35, "from_the_axis_A": 0.06, "tilt_degrees": 89, "own_bonds_A": ["H–H 0.744"], "closest_contacts_A": ["H to S 3.30", "H to S 3.30", "H to S 3.40", "H to S 3.41", "H to S 3.52", "H to S 3.52"], "bader_charge_e": 0.0, "largest_move_of_a_sheet_atom_A": 0.0, "cell_moment_muB": 0, "gap_between_the_cells_levels_at_Γ_eV": {"r²SCAN+rVV10": 0.11, "HSE06+D3(BJ)": 0.58}}, "top_of_the_path": {"height_A": -1.28, "from_the_axis_A": 0.42, "tilt_degrees": 44, "own_bonds_A": ["H–H 0.836"], "closest_contacts_A": ["H to Mo 1.86", "H to Mo 1.87"], "bader_charge_e": -0.13, "widening_A": {"Mo": -0.11}, "largest_move_of_a_sheet_atom_A": 0.37, "cell_moment_muB": 0, "gap_between_the_cells_levels_at_Γ_eV": {"r²SCAN+rVV10": 0.07, "HSE06+D3(BJ)": 0.52}, "energy_of_deforming_the_sheet_alone_eV": 0.9}, "path": {"about": "In r²SCAN+rVV10 on the quicker settings and the coarser mesh, with the smearing's entropy. Here energies count from the first image, in which the gas is already near the sheet, at about -0.04 eV from the free gas. The images include the saddles that were climbed. The others are only roughly relaxed, on springs, and can lie a few per cent over those. Of two humps that mirror each other only one was climbed. ", "images_height_A": [4.89, 3.94, 3.03, 2.13, 1.25, 0.5, 0.14, 0.16, 0.63, 1.01, 0.55, 1.33, 2.35, 2.85, 1.92, 1.05, 0.33, -0.52, -1.28, -2.16, -3.05, -3.95, -4.89], "images_eV": [0.0, 0.0, 0.34, 1.51, 2.33, 1.44, 1.62, 0.86, 1.56, 1.19, 1.73, 2.31, 1.14, 0.54, 1.83, 2.38, 1.0, 1.36, 2.32, 1.44, 0.33, 0.0, 0.0], "images_tilt_degrees": [87, 88, 74, 40, 39, 59, 88, 77, 47, 38, 33, 43, 42, 88, 39, 39, 77, 66, 44, 40, 75, 88, 86], "saddles": [{"height_A": 1.33, "eV": 2.31}, {"height_A": -1.28, "eV": 2.32}]}, "structures": {"about": "Cartesian positions in Å, from r²SCAN+rVV10, of the guest and then of 30 of the sheet's atoms about its way.", "cell": [[16.949, 0.0, 0.0], [0.0, 20.992, 0.0], [0.0, 0.0, 17.0]], "empty": ["Mo -0.55 2.24 0.00", "S -1.19 3.99 1.55", "S -1.19 3.99 -1.54", "S -1.87 1.03 1.67", "S -1.87 1.03 -1.67", "S 1.22 1.80 1.53", "S 1.22 1.80 -1.53", "Mo 2.41 3.28 0.00", "Mo -0.55 -2.24 0.00", "S 1.22 -1.80 1.53", "S 1.22 -1.80 -1.53", "S -1.87 -1.03 1.67", "S -1.87 -1.03 -1.67", "S -1.20 -3.99 1.54", "S -1.20 -3.99 -1.55", "S 4.20 3.06 1.60", "S 4.20 3.06 -1.60", "S -4.80 0.00 1.56", "S -4.80 0.00 -1.56", "Mo 2.41 -3.28 0.00", "S 1.80 -5.02 -1.56", "Mo -3.67 1.41 0.00", "Mo 4.80 1.41 0.00", "Mo 4.80 -1.41 0.00", "S 4.20 -3.06 1.60", "S 4.20 -3.06 -1.60", "Mo 1.90 0.00 0.00", "S 3.68 0.00 1.56", "S 3.68 0.00 -1.56", "Mo -3.67 -1.41 0.00"], "well_before_the_top": ["H -0.07 -0.38 4.35", "H -0.06 0.37 4.34", "Mo -0.55 2.24 0.00", "S -1.20 3.99 1.55", "S -1.19 3.99 -1.54", "S -1.87 1.03 1.67", "S -1.87 1.03 -1.67", "S 1.22 1.80 1.53", "S 1.22 1.80 -1.53", "Mo 2.41 3.28 0.00", "Mo -0.55 -2.24 0.00", "S 1.22 -1.80 1.53", "S 1.22 -1.80 -1.53", "S -1.87 -1.03 1.67", "S -1.87 -1.03 -1.67", "S -1.20 -3.99 1.54", "S -1.19 -3.99 -1.55", "S 4.20 3.06 1.60", "S 4.20 3.06 -1.60", "S -4.80 0.00 1.56", "S -4.80 0.00 -1.56", "Mo 2.41 -3.28 0.00", "S 1.80 -5.02 -1.56", "Mo -3.67 1.41 0.00", "Mo 4.80 1.41 0.00", "Mo 4.80 -1.41 0.00", "S 4.20 -3.06 1.60", "S 4.20 -3.06 -1.60", "Mo 1.89 0.00 0.00", "S 3.68 0.00 1.56", "S 3.68 0.00 -1.56", "Mo -3.67 -1.41 0.00"], "top_of_the_path": ["H 0.70 -0.02 -1.69", "H 0.14 0.14 -1.10", "Mo -0.53 2.31 -0.09", "S -1.18 3.99 1.52", "S -1.19 4.08 -1.58", "S -1.81 1.00 1.54", "S -1.88 1.04 -1.76", "S 1.23 1.88 1.44", "S 1.30 2.14 -1.64", "Mo 2.46 3.41 -0.01", "Mo -0.58 -2.38 -0.15", "S 1.19 -1.78 1.35", "S 1.21 -2.13 -1.66", "S -1.83 -1.07 1.52", "S -1.90 -1.07 -1.78", "S -1.21 -4.02 1.51", "S -1.24 -4.15 -1.61", "S 4.22 3.05 1.59", "S 4.23 3.14 -1.62", "S -4.77 -0.01 1.50", "S -4.81 0.00 -1.63", "Mo 2.43 -3.37 -0.03", "S 1.81 -5.13 -1.56", "Mo -3.66 1.41 -0.07", "Mo 4.78 1.43 -0.07", "Mo 4.76 -1.42 -0.09", "S 4.19 -3.03 1.57", "S 4.20 -3.11 -1.64", "Mo 1.78 0.19 -0.20", "S 3.59 0.01 1.43", "S 3.64 0.04 -1.67", "Mo -3.68 -1.43 -0.08"]}, "run_times": ["r²SCAN+rVV10 relaxations of the perfect sheet's unit in VASP, at eight lattice constants (3 atoms): 1,317 s on 8 vCPUs (AMD EPYC).", "r²SCAN+rVV10 relaxation in VASP, with any trials of other spin states, 6 runs (120 to 122 atoms): 14,920 to 28,548 s each on 32 vCPUs (AMD EPYC, Intel Xeon).", "r²SCAN+rVV10 relaxation in VASP, with any trials of other spin states (2 atoms): 126 s on 8 vCPUs (AMD EPYC).", "a search for resting places and paths, by the learned potential PET-MAD-S 1.6 (122 atoms): 3,341 s on 8 vCPUs (AMD EPYC).", "r²SCAN+rVV10 relaxation of one image across its path, in VASP, 23 runs (122 atoms): 936 to 6,254 s each on 16 vCPUs (AMD EPYC, Intel Xeon).", "r²SCAN+rVV10 search for a saddle in VASP, with the guest's vibrations and any trials of other spin states there, 3 runs (122 atoms): 14,924 to 32,982 s each on 32 vCPUs (AMD EPYC, Intel Xeon).", "r²SCAN+rVV10 search for a saddle in VASP, which didn't settle (122 atoms): 7,729 s on 32 vCPUs (AMD EPYC).", "single points in VASP, with any trials of other spin states, by r²SCAN+rVV10, rev-vdW-DF2, RPBE+D3(0), 3 runs (120 to 122 atoms): 23,058 to 35,924 s each on 16 vCPUs (AMD EPYC, Intel Xeon).", "single points in VASP, with any trials of other spin states, by r²SCAN+rVV10, HSE06+D3(BJ), 2 runs (122 atoms): 26,530 to 47,325 s each on 32 vCPUs (AMD EPYC, Intel Xeon).", "single points in VASP, with any trials of other spin states, by r²SCAN+rVV10 (120 atoms): 21,536 s on 16 vCPUs (AMD EPYC).", "the guest's vibrations by finite differences, in r²SCAN+rVV10, in VASP (2 atoms): 444 s on 8 vCPUs (Intel Xeon).", "single points in VASP, with any trials of other spin states, by r²SCAN+rVV10, rev-vdW-DF2, RPBE+D3(0) (2 atoms): 233 s on 8 vCPUs (AMD EPYC).", "single points in VASP, with any trials of other spin states, by r²SCAN+rVV10, HSE06+D3(BJ) (2 atoms): 148 s on 8 vCPUs (AMD EPYC).", "a hybrid's single point in VASP, with no result as it passed its time limit: 54,004 s on 32 vCPUs (AMD EPYC).", "single points in VASP, with any trials of other spin states, by r²SCAN+rVV10, HSE06+D3(BJ) (120 atoms): 49,395 s on 60 vCPUs (Intel Xeon).", "single points in VASP, with any trials of other spin states, by r²SCAN+rVV10 (2 atoms): 59 s on 8 vCPUs (Intel Xeon)."]}